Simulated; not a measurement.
{"formula": "WOBr4", "space_group": "I4", "property": "refractive index and optical absorption", "method": {"name": "r²SCAN+rVV10 by independent particles, moved to HSE06's gap, without excitons, local fields, phonons or spin–orbit coupling", "program": "dft", "known_error": "In our tests on 54 crystals with direct gaps over 1.2 eV, it missed the refractive index measured below the gap by 3% on average, while Abbe numbers were about a quarter too high, and absorption near the edge was often only half the measured."}, "notes": ["Local fields would lower the index and the absorption most for light polarised perpendicular to its chains. If p, d or f levels of W form a band edge, spin–orbit coupling mixes them, which can shrink the spread between polarisations.", "The onsets share the error of HSE06's gap. We have no test on such crystals, and in our tests on other compounds of early transition metals HSE06 was usually wider than the measured gap, mostly an edge of absorption, by 0.4 to 1.0 eV.", "The remaining notes are on the crystal's structure and ground state.", "The gap of a halide in r²SCAN+rVV10 is typically 25 to 35% too narrow, by our tests.", "With spin–orbit coupling a gap in r²SCAN+rVV10 is usually too narrow, so it needn't be nearer the real one than the gap without."], "caution": "Some of these results are doubtful; see the notes after them.", "values": {"refractive_index_at_long_wavelengths": 2.65, "electronic_permittivity": 7.03, "refractive_index_at_589_nm": 3.56, "refractive_index_at_589_nm_by_polarisation": {"across c": 3.96, "along c": 2.66}, "birefringence_at_long_wavelengths": 0.499, "birefringence_at_589_nm": 1.302, "abbe_number": null, "onset_of_direct_absorption_at_1_per_μm_eV": 1.81, "onset_above_band_gap_eV": 0.0, "onset_of_direct_absorption_at_10_per_μm_eV": 1.96, "direct_absorption_at_589_nm_per_μm": 17, "efficiency_of_an_ideal_solar_cell_0.5_μm_thick_by_direct_absorption_percent": 26.8}, "structure": {"cell": {"a": 9.03, "c": 3.85}, "sites": [["W", "2a", 0, 0, 0], ["O", "2a", 0, 0, 0.4557], ["Br", "8c", 0.0715, 0.7388, 0.9377]], "relaxed_in": "r²SCAN+rVV10", "starting_structure": "a calculated one from the Materials Project"}, "ground_state": {"method": "r²SCAN+rVV10", "program": "dft", "energy_above_hull_meV_per_atom": 0, "magnetic_order": "none"}, "notes_on_the_results": {"notes": ["Every transition is moved up by 0.54 eV, which makes the least direct gap 1.81 eV, as in HSE06. That is also its band gap.", "The transition across r²SCAN+rVV10's least direct gap, at Γ, is allowed: its Kane energy 2|p|²/m is 1.57 eV, as a mean over polarisations (2.3 across c and 0.00 along c). That is summed over the 2 transitions within about 0.03 eV of the lowest.", "Some polarisation reaches 1 per μm at 1.81 eV, and at 2.20 eV all of them do, a spread of 0.39 eV. By axis, it is first reached at 1.81 eV across c and 2.20 eV along c.", "Up to 9 eV, the mean ε₂, smoothed, has peaks of 12 at 2.6 eV, 4.3 at 5.6 eV, 3.9 at 6.4 eV and 5.1 at 7.3 eV.", "Light of 589 nm lies above the direct gap, so the index there is the real part of a complex one, which we haven't tested and which can change fast with the wavelength. The mean index doesn't rise from 656 nm to 486, where it is 3.59 and 3.58, so it has no Abbe number.", "Sunlight (AM1.5G) offers 19.4 mA/cm² above the band gap of 1.81 eV, of which a film 500 nm thick on a mirror, with no reflection at its front, absorbs 19.2. With only the radiative loss of a perfect absorber with that gap, a film's efficiency would be 26.8%.", "Spin–orbit coupling, which is left out, narrows the least direct gap by 0.24 eV, and may move the onsets by as much."]}, "run_times": {"this_property": ["HSE06 single point with band energies (6 atoms, 162 k-points, bands at 4 k-points): 34 s on 16 vCPUs (AMD EPYC).", "r²SCAN+rVV10 single point with independent-particle optics, 2 runs (6 atoms, 160 k-points): 23 s (1 k-point for the optics, 15 empty bands) and 2.3 min (34 empty bands) on 4 vCPUs (AMD EPYC).", "Together these used 20 vCPU-minutes."]}}